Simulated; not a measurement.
{"formula": "CaMgGe2O6", "space_group": "C2/c", "property": "point defect", "of": {"defect": "O vacancy", "site": ["O", "8f", 0.1355, 0.2633, 0.6591]}, "method": {"name": "DD-RSH-CAM supercell at one k-point, with the atoms held where r²SCAN left them after a search in PBEsol, and corrected for its size", "program": "VASP 6.6.1, with our DFT code for the band gap and the permittivities, and pydefect 0.10.1 for the correction", "known_error": "Seven anion vacancies' levels were 0.2 eV from measured ones on average."}, "notes": ["Only the nearest neighbours are listed, so longer bonds may be left out.", "In our tests on nine oxides of Zn, Cd or main-group metals, DD-RSH-CAM's gap was always wider than the measured one, by 0.7 eV on average. So this gap may be too wide, and levels may lie nearer one edge or both than is given.", "The remaining notes are on the crystal's structure and ground state.", "The gap in r²SCAN is typically 20 to 30% too narrow, by our tests."], "caution": "Some of these results are doubtful; see the notes after them.", "values": {"host_band_gap_eV": 7.15, "stable_charges": [2, 0], "further_charges_may_be_stable": true, "transition_levels": [{"charges": "+2/0", "above_valence_band_eV": 4.21, "below_conduction_band_eV": 2.94}]}, "structure": {"cell": {"a": 10.124, "b": 8.95, "c": 5.432, "beta": 105.28}, "sites": [["Ca", "4e", 0, 0.1949, 0.25], ["Mg", "4e", 0, 0.5886, 0.25], ["Ge", "8f", 0.2156, 0.0991, 0.7727], ["O", "8f", 0.1081, 0.4089, 0.1333], ["O", "8f", 0.1355, 0.2633, 0.6591], ["O", "8f", 0.1411, 0.0286, 0.0144]], "relaxed_in": "r²SCAN", "starting_structure": "a calculated one from the Materials Cloud three-dimensional crystals database, as copied in the data set Massive Atomic Diversity"}, "ground_state": {"method": "r²SCAN", "program": "our DFT code", "energy_above_hull_meV_per_atom": 0, "magnetic_order": "none"}, "notes_on_the_results": {"notes": ["Charges from +2 to 0 were calculated, in a supercell of 80 atoms whose images lie 10.1 Å apart. There, at one mean-value k-point, away from Γ, VASP relaxed ten defect structures with PBEsol, and then, with r²SCAN, the best at each charge that the defect held. A relaxation stops, often at its first step in the second functional, once it is predicted to gain under 4 meV more in the first or 8 meV in the second, and that gain is counted. One that runs out of steps may have up to 50 meV left. The size correction (after Kumagai and Oba) uses a static permittivity of 8.4 to 9.5 by axis. Of three sites it is on the one that is lowest at a charge of +2, by 0.59 and 2.38 eV in PBEsol. Its other charges were started only there, and on another site its levels may differ.", "VASP then ran DD-RSH-CAM on three of the defect's structures and on the perfect cell, with the atoms held. Those are the states that were stable in r²SCAN or might become so, and the hybrid hasn't tested any other charge. The valence-band top is the perfect cell's highest level, moved by r²SCAN's step from its k-point to the true top, and the gap of 7.2 eV is DD-RSH-CAM's by our DFT code. DD-RSH-CAM's share of exact exchange falls from 100% at short range to 31% at long range, which is the inverse of the crystal's electronic permittivity, and is half way between at 0.3 Å.", "As the Fermi level rises through the gap, the defect's charge goes from +2 to 0. (+2/0) lies 4.21 eV above the valence-band top and 2.94 eV below the conduction-band bottom. It takes more than one electron at once (negative U), and there the charge +1 lies 0.77 eV higher. No negative state was found to be stable in the gap.", "Counting from the valence-band top, the study from r²SCAN's energies, in HSE06's gap of 5.2 eV, has (+2/0) at 2.53 eV. That puts (+2/0) 2.64 eV below HSE06's conduction-band bottom.", "At a charge of +2, one Ge atom nearby moves 1.2 Å away from the site, and then has 4 O at 1.71 to 1.86 Å. At a charge of 0, its nearest Ge (at first 1.71 Å away) moves about 0.3 Å inwards, and its nearest Mg (at first 2.06 Å away) moves about 0.15 Å outwards.", "At a charge of 0, DD-RSH-CAM leaves a force of 1.5 eV/Å, net of any in the perfect cell, on an atom, so that state might gain up to some tenths of an eV by relaxing.", "No run was made at a negative charge, since the search stops where PBEsol shows no level of the defect's own for more electrons, so such a state isn't ruled out."]}, "run_times": {"this_property": ["Our DFT code, r²SCAN DFPT permittivity and Born charges with their ground state (20 atoms, 48 k-points, further k-points of its own for the field's response): 20 s on 16 vCPUs (AMD EPYC).", "Our DFT code, RPA@r²SCAN dielectric matrix at one q-point with its ground state (20 atoms, 2 k-points, 990 empty bands, 150 eV screening cutoff): 21 s on 16 vCPUs (AMD EPYC).", "Our DFT code, DD-RSH-CAM single point (20 atoms, 30 k-points): 63 s on 16 vCPUs (AMD EPYC).", "Our DFT code, DD-RSH-CAM's screened stand-in single point with band energies (20 atoms, 30 k-points, bands at 1 k-point): 75 s on 16 vCPUs (AMD EPYC).", "Our DFT code, r²SCAN single point (20 atoms, 48 k-points): 13 s on 4 vCPUs (AMD EPYC).", "Our DFT code, HSE06 single point with band energies (20 atoms, 30 k-points, bands at 1 k-point): 58 s on 16 vCPUs (AMD EPYC).", "Our DFT code, r²SCAN single point with band energies (20 atoms, 90 k-points, bands at 4 k-points): 18 s on 4 vCPUs (AMD EPYC).", "Our DFT code, r²SCAN DFPT Γ-point phonons, permittivity and Born charges with their ground state (20 atoms, 48 k-points, further k-points of its own for the field's response): 53 s on 16 vCPUs (Intel Xeon).", "pydefect, finite-size charge corrections, 10 runs: 1 to 3 s each on 4 vCPUs (AMD EPYC), summing to 21 s.", "Its runs, timed or not, include those on the perfect crystal, and the semilocal search for the defect's structures."]}}